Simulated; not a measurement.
{"formula": "PtCuAu2", "space_group": "P4/mmm", "property": "Mössbauer parameters", "of": {"nucleus": "197Au"}, "method": {"name": "r²SCAN", "program": "dft", "known_error": "Those of linear gold(I) were 11 to 38% too small, and those of square-planar gold(III) up to 1.9 mm/s off, most of all where the measured one is near zero."}, "notes": ["Spin–orbit coupling is left out, which can move the gradients at and beside Pt and Au. In our tests it moved some heavy elements' by next to nothing, and Bi's in Bi₂Se₃ by over half."], "structure": {"cell": {"a": 3.963, "c": 3.955}, "sites": [["Pt", "1a", 0, 0, 0], ["Cu", "1c", 0.5, 0.5, 0], ["Au", "2e", 0, 0.5, 0.5]], "relaxed_in": "r²SCAN", "starting_structure": "a calculated one from the Alexandria database"}, "values": {"sites": {"Au": {"isomer_shift_mm_per_s": null, "quadrupole_splitting_mm_per_s": 1.19, "Vzz_1e21_V_per_m2": 10.3, "asymmetry": 0.74, "Vzz_axis": "at right angles to c"}}}, "ground_state": {"method": "r²SCAN", "program": "dft", "energy_above_hull_meV_per_atom": 56, "magnetic_order": "none"}, "notes_on_the_results": {"notes": ["The parameters are for atoms at rest. Velocities are for the γ ray of 77.3 keV. The splitting has the sign of eQVzz, for the ground level's tabulated quadrupole moment Q of +547 mb (Stone, IAEA, INDC(NDS)-0833, 2021).", "At Au the isomer shift comes out as +0.48 mm/s.", "By Löwdin's projections in the DFT code, Au's d orbitals hold 9.72 electrons, and dxy + dx²−y² − (dxz + dyz)/2 − dz² is −0.02, with z along the axis of Vzz. These counts move charge from anions to cations, so they compare only between sites with like neighbours, and to about 0.03 electron. A positive imbalance makes Vzz more positive, but uneven p orbitals, which aren't counted, often outweigh it.", "The isomer shift is against a source in Pt, from the density at the nucleus by a straight line that is fitted to the measured shifts of 12 sites. It misses those by nearly a fifth of their range, so the shift isn't given as a value."]}, "run_times": {"this_property": ["r²SCAN single point with electric field gradients (4 atoms, 15,680 k-points): 52 s on 4 vCPUs (Intel Xeon).", "r²SCAN single point with electric field gradients on a coarser k-mesh as a check (4 atoms, 6,300 k-points): 41 s on 4 vCPUs (Intel Xeon).", "r²SCAN single point (4 atoms, 3,380 k-points): 21 s on 4 vCPUs (AMD EPYC).", "Together these used 7.6 vCPU-minutes."]}}